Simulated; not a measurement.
{"formula": "As2S3", "space_group": "P-1", "property": "orbital make-up of the electronic states", "method": {"name": "r²SCAN+rVV10, with Löwdin's projections of the states", "program": "our DFT code", "known_error": "In our tests on 61 crystals, our DFT code and VASP agreed within 0.05 eV on a centre and 1 point on a share nine times in ten, but another choice of orbitals often changes a share by 10 to 60% of itself, and typically moves a centre by 0.1 eV, or by 0.3 for an early metal's d and 0.7 for a metal's p."}, "notes": ["Our DFT code projects the states on free atoms' orbitals, made orthogonal by Löwdin's method, and our own script averages over energy, so counts and shares are approximate.", "A shell's centre is the mean energy of the middle 80% of its filled states, over all its element's atoms, and its marks are the means around their 10% and 90% points. Its count includes its share of the bonds, so a formally empty shell has one too.", "Energies are from the valence-band top, and states are counted down to −17 eV. A shell may have gaps between its marks, so its centre is a mean and needn't be a level. Weight in a distant band can pull a mark far out, and the centre too.", "The shares of the highest filled and the lowest empty state are means over any states that are degenerate with them. Those within 0.3 eV can differ, since a flatter band nearby can outweigh that state.", "The rest of the states lies in shells that aren't named, such as most elements' outer s, or in no orbital, as between the atoms.", "The remaining notes are on the crystal's structure and ground state.", "A real form can lie above another if it is made at high pressure or temperature. DFT can also misrank two forms, as r²SCAN puts rutile above anatase, and hcp Co above bcc.", "The gap in r²SCAN+rVV10 is typically 20 to 30% too narrow, by our tests."], "values": {"filled_shells": {"As 4s": {"electrons_per_atom": 1.8, "centre_eV": -10.34, "lower_mark_eV": -15.3, "upper_mark_eV": -2.5}, "As 4p": {"electrons_per_atom": 2.7, "centre_eV": null, "lower_mark_eV": null, "upper_mark_eV": -1.4}, "S 3p": {"electrons_per_atom": 4.4, "centre_eV": -2.74, "lower_mark_eV": -6.8, "upper_mark_eV": -0.7}}, "shares_within_0.3_eV_of_the_valence_band_top_percent": {"S 3p": 80, "As 4p": 12, "As 4s": 7, "the rest": 2}, "shares_within_0.3_eV_of_the_conduction_band_bottom_percent": {"As 4p": 46, "S 3p": 35, "As 4s": 6, "the rest": 13}, "shares_of_the_highest_filled_state_percent": {"S 3p": 77, "As 4p": 14, "As 4s": 8, "the rest": 1}, "shares_of_the_lowest_empty_state_percent": {"As 4p": 46, "S 3p": 32, "As 4s": 8, "the rest": 14}}, "structure": {"cell": {"a": 5.759, "b": 8.808, "c": 10.269, "alpha": 77.9, "beta": 76.13, "gamma": 89.86}, "sites": [["As", "2i", 0.0647, 0.137, 0.3317], ["As", "2i", 0.1882, 0.8271, 0.1626], ["As", "2i", 0.3763, 0.6763, 0.834], ["As", "2i", 0.3914, 0.3616, 0.6722], ["S", "2i", 0.0546, 0.2759, 0.6262], ["S", "2i", 0.0987, 0.0803, 0.1213], ["S", "2i", 0.2473, 0.4235, 0.8809], ["S", "2i", 0.2427, 0.3802, 0.2521], ["S", "2i", 0.3112, 0.776, 0.6228], ["S", "2i", 0.4986, 0.1182, 0.7555]], "relaxed_in": "r²SCAN+rVV10", "starting_structure": "a measured one from the Crystallography Open Database"}, "ground_state": {"method": "r²SCAN+rVV10", "program": "our DFT code", "energy_above_hull_meV_per_atom": 6, "magnetic_order": "none"}, "notes_on_the_results": {"notes": ["Part of As 4p lies far down, among the s bands, which pull its lower mark down to −12.4 eV, and can pull its centre too, which comes out at −4.50 eV, so neither is given as a value.", "The remaining notes are on the crystal's structure and ground state.", "The crystal lies 6 meV per atom above another structure of this formula, a measured one (COD 9008211) in space group P2_1/c."]}, "run_times": {"this_property": ["Our DFT code, r²SCAN+rVV10 single point with density of states (20 atoms, 45 k-points, 420-point k-mesh for the density of states): 94 s on 16 vCPUs (AMD EPYC)."]}}